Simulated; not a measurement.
{"formula": "YCo3P2", "space_group": "Pmmn", "property": "surface energy and work function", "of": {"face": "(0 1 0)", "terminations": ["YCo3P2, with Co at 1.25 Å beneath it as cut", "Co, with P at 0.36 Å beneath it as cut"]}, "method": {"name": "r²SCAN on a slab", "program": "dft", "known_error": "In our r²SCAN tests on four faces of Fe and Ni, work functions were 0.25 to 1.0 eV too low, and Fe's mean surface energy matched measurement; other magnets' are untested."}, "notes": ["The slab was started in the crystal's magnetic order, and no other was tried at the face.", "The surface stress is rough: in our test on one face of a metal, it went from 0.8 to 1.9 N/m with the mesh and the thickness.", "The moments are sizes, for each element's outermost atoms, however deep those lie. Each is within a sphere whose radius is about 0.4 of its atom's shortest bond, so a change in that bond at the face changes the value by that alone.", "The cut breaks 17.9 Co–P (2.15 to 2.51 Å), 15.7 Y–Co (2.87 to 3.15 Å), 13.4 Co–Co (2.49 to 2.76 Å) and 8.9 Y–P (2.86 to 2.94 Å) bonds per nm², for the two new faces together.", "The slab's two sides differ, so its energy and stress are their means, and any pair of numbers is in the order of the terminations.", "The slab is bare and stoichiometric. A learned potential (PET-OMat) chose its cut and starting positions, from which r²SCAN relaxed it, with its middle held. A reconstruction may have been missed, and no other thickness was tried.", "The remaining notes are on the crystal's structure and ground state.", "r²SCAN puts the magnetic metals Cr, Fe and Co too low in energy beside many of their compounds, so one that has been made can seem unstable, most of all where that element is among its competing phases.", "r²SCAN can give a metal moments that are too large, or that the real one lacks, and can choose the wrong order."], "values": {"mean_surface_energy_J_per_m2": 1.91, "work_function_eV": [4.06, 3.79], "mean_tensile_surface_stress_averaged_over_directions_N_per_m": 0.9, "outer_atoms_move_out_from_slab_middle_A": [{"Y": -0.09, "Co": {"least": -0.49, "greatest": 0.04}, "P": {"least": -0.18, "greatest": 0.16}}, {"Co": -0.14}], "moment_within_spheres_of_topmost_atoms_μB": [{"Co": {"least": 0.94, "greatest": 1.27}}, {"Co": 1.74}], "their_moment_within_spheres_in_the_crystal_μB": [{"Co": {"least": 0.25, "greatest": 1.51}}, {"Co": 0.84}]}, "structure": {"origin_choice": 2, "cell": {"a": 3.689, "b": 10.424, "c": 12.118}, "sites": [["Y", "2a", 0.25, 0.25, 0.0211], ["Y", "4e", 0.25, 0.0672, 0.294], ["Co", "2a", 0.25, 0.25, 0.4868], ["Co", "2b", 0.25, 0.75, 0.3454], ["Co", "2b", 0.25, 0.75, 0.7968], ["Co", "4e", 0.25, 0.1305, 0.7895], ["Co", "4e", 0.25, 0.5467, 0.0694], ["Co", "4e", 0.25, 0.5834, 0.505], ["P", "2b", 0.25, 0.75, 0.1576], ["P", "2b", 0.25, 0.75, 0.618], ["P", "4e", 0.25, 0.0965, 0.6059], ["P", "4e", 0.25, 0.56, 0.8848]], "relaxed_in": "r²SCAN", "starting_structure": "a calculated one from the Materials Project", "slab": {"atoms": 36, "thickness_A": 10.4, "surface_cell": {"a": 3.69, "b": 12.12, "gamma": 90.0}}}, "ground_state": {"method": "r²SCAN", "program": "dft", "energy_above_hull_meV_per_atom": 8, "magnetic_order": "ferrimagnetic"}, "notes_on_the_results": {"notes": ["Another cut of this face gives 1.9 J/m², as the mean of its two sides."]}, "run_times": {"this_property": ["The learned potential PET-OMat, first guess at the structure, which DFT may not use (36 atoms): 18 s on 4 vCPUs (Intel Xeon).", "The learned potential PET-OMat, screening and relaxations of candidate slabs, 4 runs: from 73 s (at most 96 atoms, 1 face) to 2.9 min (at most 116 atoms, 5 faces) on 16 vCPUs, summing to 7.5 min.", "r²SCAN relaxation in a fixed cell, 5 runs (spin-polarised, cell with vacuum): from 2.2 min (36 atoms, 40 k-points, 5 steps) to 40 min (72 atoms, 20 k-points, 9 steps) on 16 vCPUs (Intel Xeon), summing to 75 min.", "r²SCAN single point, 9 runs (spin-polarised): from 2.0 min (36 atoms, 90 k-points, cell with vacuum) to 18 min (72 atoms, 45 k-points, cell with vacuum) on 16 vCPUs, summing to 60 min.", "Together these used 38 vCPU-hours.", "These runs were for 5 cuts of its faces together."]}}